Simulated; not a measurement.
{"formula": "Y3P2Se", "space_group": "Immm", "property": "relaxed structure and formation energy", "method": {"name": "r²SCAN", "program": "dft", "known_error": "On compounds other than oxides and halides in our tests, it missed measured formation enthalpies by 0.06 eV per atom and volumes by 1.6% on average. Its competing phases and elements may have used any of our builds. Put on one zero, their energies agreed within 0.13 meV per atom in nine of ten, but about one magnetic run in fifty ended in another state."}, "notes": ["A learned potential took the relaxation's first steps, and DFT finished it. No distortion of lower symmetry was looked for, except any that an order of spins or orbitals brings, so the crystal may be unstable against one.", "The hull is built from a list of measured and predicted phases of these elements, in the same method. Most of those were relaxed by a learned potential and then loosely by DFT, which in a few left the potential's cell as it was.", "In our tests the cohesive energies of 22 transition metals missed by 0.4 eV per atom on average, and a compound carries its elements' errors in proportion.", "The states at the Fermi level are averaged over about 0.1 eV.", "A label such as Y1 counts that element's sites, in the structure's order.", "The formation energy is relative to hcp Y (ferromagnetic in r²SCAN, unlike the real metal; the moments lower that metal by about 40 meV per Y atom), black P (measured enthalpies usually start from red P or else from white P, which lies higher) and trigonal Se."], "caution": "Some of these results are doubtful; see the notes after them.", "structure": {"cell": {"a": 4.025, "b": 5.699, "c": 12.135}, "sites": [["Y", "2a", 0, 0, 0], ["Y", "4i", 0, 0, 0.3231], ["P", "4j", 0.5, 0, 0.1643], ["Se", "2d", 0.5, 0, 0.5]], "relaxed_in": "r²SCAN", "before_relaxation": {"source": "a calculated one from the Open Quantum Materials Database", "space_group": "Immm", "cell": {"a": 4.027, "b": 5.703, "c": 12.136}, "sites": [["Y", "2a", 0, 0, 0], ["Y", "4i", 0, 0, 0.3229], ["P", "4j", 0.5, 0, 0.1642], ["Se", "2d", 0.5, 0, 0.5]]}}, "values": {"formation_energy_eV_per_atom": -2.008, "energy_above_hull_meV_per_atom": 0, "cohesive_energy_eV_per_atom": 5.62, "band_gap_eV": 0.0, "states_at_fermi_level_per_eV_per_atom": 0.25, "unenhanced_sommerfeld_coefficient_mJ_per_K2_per_mol_of_atoms": 0.59, "density_g_per_cm3": 4.86, "volume_Å3_per_atom": 23.2, "magnetic_order": "none", "dimensions_of_bonding": 3, "is_polar": false, "nearest_neighbours_Å": {"Y–P": 2.79, "Y–Se": 2.85}, "neighbours": {"Y1": "4 P at 2.83 Å and 2 Se at 2.85 Å [YP₄Se₂ octahedron]", "Y2": "4 P (2 at 2.79 and 2 at 2.85 Å) and 2 Se at 2.94 Å [YP₄Se₂ octahedron, angles 86 to 92°]", "P": "6 Y (2 at 2.79, 2 at 2.83 and 2 at 2.85 Å)", "Se": "6 Y (2 at 2.85 and 4 at 2.94 Å)"}, "shortest_distances_of_other_pairs_Å": {"Y–Y": 3.91}, "lowest_mixture_of_other_formulas": [{"formula": "Y5P4Se", "space_group": "C2/m", "share_of_atoms": 0.556, "formation_energy_eV_per_atom": -1.971, "structure_is_by_analogy": true}, {"formula": "Y2PSe", "space_group": "R-3m", "share_of_atoms": 0.444, "formation_energy_eV_per_atom": -2.048, "structure_is_by_analogy": true}], "energy_above_that_mixture_meV_per_atom": -2}, "notes_on_the_results": {"notes": ["Through its 4 P and 2 Se, each Y shares edges with 12 Y, and corners with 6 Y (Y–P/Se–Y 174 to 180°).", "Another structure of this formula, one from OQMD in space group P-3m1, lies 2 meV per atom below the crystal, which counts as a tie, and has nearly the same volume.", "No lower state came from starting with parallel spins."]}, "run_times": {"relaxation_and_ground_state": ["The learned potential PET-MAD, first guess at the structure, which DFT may not use (6 atoms): 10 s on 4 vCPUs (Intel Xeon).", "r²SCAN single point, 5 runs (6 atoms): from 6 s (240 k-points, light settings) to 12 s (576 k-points) on 4 vCPUs (AMD EPYC), summing to 45 s.", "r²SCAN relaxation (6 atoms, 243 k-points, 4 steps): 11 s on 4 vCPUs (AMD EPYC).", "r²SCAN single point with band energies (6 atoms, 320 k-points, bands at 249 k-points): 8 s on 16 vCPUs (AMD EPYC).", "Together these used 6.5 vCPU-minutes."]}}